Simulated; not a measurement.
{"formula": "Ca2InNbO6", "space_group": "P2_1/c", "property": "the electronic and static permittivities, Born charges and optical vibrations at Γ", "method": {"name": "the dielectric response, starting from the crystal as relaxed in PBE", "program": "our DFT code", "run_in": "PBE", "as_run": ["Our DFT code calculated the response to a field and the vibrations at Γ by perturbation theory in PBE, for the relaxed crystal."], "by_quantity": ["birefringence: PBE, of the electrons alone, at long wavelengths; in size", "refractive index: PBE, of the electrons alone, at long wavelengths"], "in_general": "Perturbation theory gives the electronic permittivity and, except in most magnets, the Born charges. Where it can't take the ground state's functional, another stands in. Harmonic vibrations give the ions' part. Against measurements, r²SCAN's electronic permittivity was typically 5% off (HSE06's 2%), at worst 31% high or 66% low, and the top frequency 3%. Across 120 crystals, r²SCAN's static permittivity was typically 4% off below 20, and 21% above. Our DFT code gives the electrons' response and force constants. A repeat uses VASP. Our own scripts take slopes where runs give only forces or Berry phases, impose symmetry and sum rules, find the modes, and apply Gonze and Lee's formulas."}, "notes": ["Our DFT code calculated the response to a field and the vibrations at Γ by perturbation theory in PBE, for the relaxed crystal."], "values": {"electronic_permittivity": 4.81, "static_permittivity": 33.3, "refractive_index": 2.193, "birefringence": 0.031, "lowest_optical_vibration_at_Γ_in_cm⁻¹": 91, "highest_vibration_at_Γ_without_the_longitudinal_shift_in_cm⁻¹": 733, "highest_vibration_at_Γ_with_the_longitudinal_shift_in_cm⁻¹": 733}, "structure": {"cell": {"a": 5.558, "b": 5.769, "c": 9.747, "beta": 124.9}, "sites": [["Ca", "4e", 0.2611, -0.0544, 0.7468], ["In", "2a", 0, 0, 0], ["Nb", "2d", 0.5, 0, 0.5], ["O", "4e", 0.1548, -0.0421, 0.262], ["O", "4e", 0.26, 0.1888, 0.5516], ["O", "4e", 0.3765, 0.7131, 0.5612]], "relaxed_in": "PBE", "starting_structure": "a measured one from the Crystallography Open Database"}, "notes_on_the_results": {"notes": ["Electronic permittivity ε∞, with the ions held: 4.87 along b, and from 4.73 to 4.83 in the plane of a and c, with a mean of 4.81. Well below the gap and above the vibrations, the mean gives a refractive index of 2.193, and the birefringence is 0.031.", "Born charges in e, as means over directions: Ca +2.45 (principal values +2.26, +2.41 and +2.69), In +4.02, Nb +6.77, O1 −2.61 (principal values −4.16, −2.01 and −1.67), O2 −2.60 (principal values −4.16, −1.89 and −1.76), O3 −2.63 (principal values −4.32, −1.83 and −1.75).", "Static permittivity, with the ions free and the cell held: 27.5 along b, and from 27.1 to 45.4 in the plane of a and c, with a mean of 33.3. Of the 28.5 that the ions add to the mean, 6.28 comes from the vibration at 93 cm⁻¹ (kinetic energy 45% O, 30% In, 13% Nb and 12% Ca) and 3.88 from that at 185 cm⁻¹ (54% O, 29% In and 12% Nb). The polar vibrations' mean frequency, weighted by what each adds and taken over inverse squares, is 145 cm⁻¹.", "Optical vibrations at Γ, without the longitudinal shift, run from 91 to 733 cm⁻¹, and number 57. The lowest one's kinetic energy is 31% Nb, 29% O, 27% In and 13% Ca, and the highest one's 100% O. With the field that a long polar wave brings, the polar vibrations reach 698 cm⁻¹ at most, so the highest frequency is still the 733 of one that isn't polar."]}, "run_times": {"this_calculation": ["Our DFT code, PBE DFPT Γ-point phonons, permittivity and Born charges with their ground state (20 atoms, 36 k-points, 144-point k-mesh for the field's response in a reduced basis): 3.1 min on 16 vCPUs (AMD EPYC)."]}}